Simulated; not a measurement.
{"formula": "NiMoF6", "space_group": "R-3", "property": "phonon spectrum", "method": {"name": "harmonic phonons by finite displacements in r²SCAN+U", "program": "The DFT code for the forces and phonopy 4.13 for the interpolation, with our own scripts for the force constants and sums", "known_error": "In our tests of r²SCAN on magnetic insulators, mostly with a U, the highest optical frequency at Γ, without any longitudinal shift, was typically 1% from the measured one and at worst 35% (17 crystals), and the entropy, which lacks the spins' part, up to 22% too low (4)."}, "notes": ["The force constants are from frozen waves at 4 distinct wavevectors, on a superlattice that is at least 10 Å across.", "The LO–TO splitting is from Born charges and ε∞ found by perturbation theory with PBEsol+U, on the crystal as relaxed in PBEsol+U, with a U of 4.38 eV on Mo and 6.2 eV on Ni, so the longitudinal modes and the highest frequency are less sure than the rest.", "The optical frequencies at Γ are without the shift of the longitudinal modes.", "The sums over the modes are given whether or not the crystal survives to each temperature, and leave out anharmonicity, thermal expansion and the spins' part.", "The forces are those of its calculated ferrimagnetic order at 0 K.", "An instability between the calculated wavevectors could be missed, as could a weak one to a uniform strain.", "The Debye temperature is that of a Debye spectrum with the same mean frequency, and can lie far from the usual one, which rests on the sound waves.", "The dispersion's lines are in the reciprocal axes of the conventional cell, and run from Γ up to the wave that doubles the primitive cell. A point with * is interpolated, which is least sure for the lowest branches, and can make a real mode imaginary. At ζ = 0 the longitudinal modes have their shift for that direction.", "Wavevectors q are in the reciprocal axes of the conventional cell.", "The remaining notes are on the crystal's structure and ground state.", "The gap in r²SCAN+U may be too narrow, but a U on Mo or W can also open a gap in a crystal that is really a metal.", "r²SCAN+U can choose the wrong magnetic order, or give one to a crystal that really has none."], "values": {"has_imaginary_modes": false, "highest_frequency_cm-1": 669, "optical_frequencies_at_gamma_cm-1": [122, 122, 157, 157, 212, 223, 223, 227, 230, 254, 267, 267, 347, 349, 349, 389, 389, 521, 521, 535, 637], "highest_longitudinal_frequency_at_gamma_cm-1": 667, "frequencies_at_zone_boundary_cm-1": {"q = (0, 1/2, 1)": [68, 81, 114, 126, 143, 161, 172, 181, 184, 194, 224, 236, 238, 252, 277, 349, 360, 378, 382, 529, 534, 540, 554, 619], "q = (0, 0, 3/2)": [97, 97, 101, 101, 144, 155, 173, 173, 192, 192, 228, 229, 300, 300, 308, 308, 319, 324, 418, 418, 507, 507, 635, 669], "q = (1/2, 0, 1/2)": [103, 105, 111, 121, 127, 144, 152, 164, 201, 203, 236, 239, 282, 294, 306, 314, 331, 338, 404, 427, 511, 518, 633, 642]}, "dispersion_cm-1": {"(ζ, 0, 0)": {"ζ = 0": [0, 0, 0, 122, 122, 157, 168, 212, 223, 227, 230, 232, 254, 267, 267, 347, 349, 363, 389, 389, 521, 535, 637, 645], "ζ = 3/8*": [73, 75, 110, 120, 129, 155, 166, 172, 192, 212, 234, 243, 257, 288, 299, 316, 339, 357, 398, 424, 522, 526, 630, 636], "ζ = 3/4*": [60, 98, 113, 118, 137, 153, 159, 179, 194, 209, 219, 236, 259, 298, 304, 317, 326, 360, 415, 423, 508, 534, 630, 639], "ζ = 9/8*": [68, 76, 109, 119, 121, 161, 167, 179, 199, 206, 221, 238, 275, 280, 301, 317, 339, 345, 403, 428, 512, 517, 633, 656], "ζ = 3/2": [68, 81, 114, 126, 143, 161, 172, 181, 184, 194, 224, 236, 238, 252, 277, 349, 360, 378, 382, 529, 534, 540, 554, 619]}, "(ζ, ζ, 0)": {"ζ = 0": [0, 0, 0, 122, 122, 157, 168, 212, 223, 227, 230, 232, 254, 267, 267, 347, 349, 363, 389, 389, 521, 535, 637, 645], "ζ = 1/6*": [39, 78, 82, 119, 130, 161, 173, 182, 197, 211, 229, 249, 254, 283, 297, 326, 331, 361, 400, 409, 518, 534, 633, 638], "ζ = 1/4*": [63, 109, 110, 120, 133, 149, 157, 171, 191, 216, 237, 240, 251, 290, 305, 309, 332, 362, 410, 423, 516, 539, 625, 631], "ζ = 1/3*": [85, 104, 110, 130, 133, 147, 157, 168, 189, 217, 229, 240, 246, 279, 285, 323, 348, 363, 406, 453, 520, 544, 607, 625], "ζ = 1/2": [68, 81, 114, 126, 143, 161, 172, 181, 184, 194, 224, 236, 238, 252, 277, 349, 360, 378, 382, 529, 534, 540, 554, 619]}, "(0, 0, ζ)": {"ζ = 0": [0, 0, 0, 122, 122, 157, 157, 219, 223, 223, 230, 252, 254, 267, 267, 349, 349, 352, 389, 389, 521, 521, 637, 667], "ζ = 3/8*": [30, 30, 43, 122, 122, 158, 158, 211, 219, 219, 227, 251, 264, 270, 270, 344, 344, 350, 395, 395, 520, 520, 637, 667], "ζ = 3/4*": [57, 57, 83, 119, 119, 161, 161, 195, 210, 210, 223, 245, 279, 279, 284, 332, 332, 345, 405, 405, 515, 515, 636, 668], "ζ = 9/8*": [80, 80, 112, 112, 119, 167, 167, 175, 199, 199, 223, 237, 290, 290, 304, 319, 319, 336, 414, 414, 509, 509, 635, 669], "ζ = 3/2": [97, 97, 101, 101, 144, 155, 173, 173, 192, 192, 228, 229, 300, 300, 308, 308, 319, 324, 418, 418, 507, 507, 635, 669]}}, "density_of_states": {"bin_width_cm-1": 40, "percent_of_modes": [1, 4, 9, 12, 12, 10, 10, 7, 9, 4, 4, 2, 3, 6, 1, 7, 1]}, "mean_frequency_cm-1": 287, "mean_frequency_by_element_cm-1": {"Ni": 231, "Mo": 262, "F": 300}, "debye_temperature_of_the_mean_frequency_K": 550, "widest_gap_cm-1": 0, "zero_point_energy_meV_per_atom": 53.3, "vibrational_free_energy_meV_per_atom": {"50 K": 53, "100 K": 51, "200 K": 40, "298 K": 19, "600 K": -81, "1000 K": -272}, "vibrational_entropy_J_per_K_mol_atoms": {"50 K": 1.6, "100 K": 6.2, "200 K": 15.8, "298 K": 23.5, "600 K": 39.3, "1000 K": 51.6}, "isochoric_heat_capacity_J_per_K_mol_atoms": {"50 K": 3.7, "100 K": 10.1, "200 K": 17.5, "298 K": 20.8, "600 K": 23.7, "1000 K": 24.5}, "isochoric_specific_heat_at_298_K_J_per_g_K": 0.619, "mean_on_site_force_constant_N_per_m": {"Ni": 223, "Mo": 579, "F": 131}, "rms_displacement_along_one_axis_at_298_K_Å": {"Ni": 0.088, "Mo": 0.081, "F": 0.117}, "rms_displacement_along_one_axis_at_0_K_Å": {"Ni": 0.041, "Mo": 0.035, "F": 0.065}, "rms_displacement_by_axis_at_298_K_Å": {"Ni": {"c": 0.083, "perpendicular to c": 0.09}, "Mo": {"c": 0.077, "perpendicular to c": 0.083}, "F": {"c": 0.121, "perpendicular to c": 0.114}}}, "structure": {"cell": {"a": 5.046, "c": 14.029}, "sites": [["Ni", "3a", 0, 0, 0], ["Mo", "3b", 0, 0, 0.5], ["F", "18f", 0.0055, 0.3709, 0.2503]], "relaxed_in": "r²SCAN+U (U = 2.4 eV on Ni and 2.7 eV on Mo)", "starting_structure": "a guess, made by putting other elements into another crystal's structure, and relaxing or resizing it with learned potentials"}, "ground_state": {"method": "r²SCAN+U", "program": "dft", "energy_above_hull_meV_per_atom": 0, "magnetic_order": "ferrimagnetic"}, "notes_on_the_results": {"notes": ["The zone's boundary is listed only where a wave doubles the cell. The softest mode there has 40% of its kinetic energy on Mo, 34% on F and 26% on Ni.", "The spectrum has no gap wider than 6 cm⁻¹."]}, "run_times": {"this_property": ["r²SCAN+U single point (8 atoms, 6×6×6 k-mesh, spin-polarised): 17 s on 4 vCPUs (AMD EPYC).", "r²SCAN+U single point, 42 runs (spin-polarised): from 14 s (8 atoms, 6×6×6 k-mesh) to 39 s (16 atoms, 108 k-points) on 16 vCPUs (AMD EPYC), summing to 18 min.", "PBEsol+U single point, 5 runs (8 atoms, spin-polarised): from 6 s (4×4×4 k-mesh, light settings) to 17 s (432 k-points) on 4 vCPUs (AMD EPYC), summing to 44 s.", "PBEsol+U search for the lowest filling of the orbitals, 2 runs (8 atoms, spin-polarised, light settings): 3 s (3×3×3 k-mesh) and 16 s (25 k-points) on 4 vCPUs (AMD EPYC).", "PBEsol+U relaxation (8 atoms, 98 k-points, spin-polarised, 7 steps): 15 s on 4 vCPUs (AMD EPYC).", "PBEsol+U single point with band energies, 3 runs (8 atoms, 432 k-points, spin-polarised): from 14 s (bands at 15 k-points) to 20 s (bands at 92 k-points) on 4 vCPUs (AMD EPYC), summing to 51 s.", "PBEsol+U DFPT permittivity and Born charges with their ground state (8 atoms, 162 k-points, further k-points of its own for the field's response, spin-polarised): 18 s on 16 vCPUs (AMD EPYC).", "phonopy, phonon spectrum and thermal properties from given force constants (8 atoms): 4 s on 4 vCPUs (Intel Xeon).", "phonopy, phonon density of states from given force constants (8 atoms): 3 s on 4 vCPUs (Intel Xeon).", "phonopy, phonon dispersion from given force constants (8 atoms): 1 s on 4 vCPUs (Intel Xeon).", "Together these used 5.1 vCPU-hours."]}}